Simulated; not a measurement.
{"formula": "La2Au4Ge3Bi", "space_group": "P-4m2", "property": "Mössbauer parameters", "of": {"nucleus": "197Au"}, "method": {"name": "r²SCAN", "program": "dft", "known_error": "Those of linear gold(I) were 11 to 38% too small, and those of square-planar gold(III) up to 1.9 mm/s off, most of all where the measured one is near zero."}, "notes": ["Spin–orbit coupling is left out, which can move the gradients at and beside Au and Bi. In our tests it moved some heavy elements' by next to nothing, and Bi's in Bi₂Se₃ by over half.", "The line was fitted to shifts from −1.47 to +2.45 mm/s, so one outside that range may be further off."], "structure": {"cell": {"a": 4.494, "c": 11.216}, "sites": [["La", "2g", 0, 0.5, 0.2248], ["Au", "1a", 0, 0, 0], ["Au", "1b", 0.5, 0.5, 0], ["Au", "2g", 0, 0.5, 0.6562], ["Ge", "1c", 0.5, 0.5, 0.5], ["Ge", "2g", 0, 0.5, 0.8764], ["Bi", "1d", 0, 0, 0.5]], "relaxed_in": "r²SCAN", "starting_structure": "a calculated one from the Alexandria database"}, "values": {"sites": {"Au1": {"isomer_shift_mm_per_s": null, "quadrupole_splitting_mm_per_s": -1.47, "Vzz_1e21_V_per_m2": -13.9, "asymmetry": 0, "Vzz_axis": "along c"}, "Au2": {"isomer_shift_mm_per_s": null, "quadrupole_splitting_mm_per_s": -1.49, "Vzz_1e21_V_per_m2": -14.0, "asymmetry": 0, "Vzz_axis": "along c"}, "Au3": {"isomer_shift_mm_per_s": null, "quadrupole_splitting_mm_per_s": -1.44, "Vzz_1e21_V_per_m2": -13.5, "asymmetry": 0.18, "Vzz_axis": "along c (towards a neighbouring Ge)"}}}, "ground_state": {"method": "r²SCAN", "program": "dft", "energy_above_hull_meV_per_atom": 55, "magnetic_order": "none"}, "notes_on_the_results": {"notes": ["The parameters are for atoms at rest. Velocities are for the γ ray of 77.3 keV. The splitting has the sign of eQVzz, for the ground level's tabulated quadrupole moment Q of +547 mb (Stone, IAEA, INDC(NDS)-0833, 2021). A site's number counts its element's sites in the structure's order.", "At Au1 the isomer shift comes out as +2.28 mm/s.", "At Au2 the isomer shift comes out as +2.29 mm/s.", "At Au3 the isomer shift comes out as +3.47 mm/s.", "By Löwdin's projections in the DFT code, Au1's d orbitals hold 9.59 electrons, and dxy + dx²−y² − (dxz + dyz)/2 − dz² is +0.04, with z along the axis of Vzz; Au2's d orbitals hold 9.59 electrons, and dxy + dx²−y² − (dxz + dyz)/2 − dz² is +0.04, with z along the axis of Vzz; Au3's d orbitals hold 9.60 electrons, and dxy + dx²−y² − (dxz + dyz)/2 − dz² is +0.05, with z along the axis of Vzz. These counts move charge from anions to cations, so they compare only between sites with like neighbours, and to about 0.03 electron. A positive imbalance makes Vzz more positive, but uneven p orbitals, which aren't counted, often outweigh it.", "The isomer shift is against a source in Pt, from the density at the nucleus by a straight line that is fitted to the measured shifts of 12 sites. It misses those by nearly a fifth of their range, so the shift isn't given as a value."]}, "run_times": {"this_property": ["r²SCAN single point with electric field gradients (10 atoms, 1,620 k-points): 2.5 min on 4 vCPUs (Intel Xeon).", "r²SCAN single point with electric field gradients on a coarser k-mesh as a check (10 atoms, 784 k-points): 48 s on 4 vCPUs (Intel Xeon).", "r²SCAN single point (10 atoms, 384 k-points): 38 s on 4 vCPUs (AMD EPYC).", "Together these used 16 vCPU-minutes."]}}